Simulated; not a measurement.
{"formula": "Bi2Fe4O9", "space_group": "Pbam", "property": "relaxed structure and ground state", "method": {"name": "optB86b-vdW", "program": "VASP 6.6.1", "in_general": "The crystal is relaxed with density functional theory in VASP, a plane-wave PAW code, using optB86b-vdW, a nonlocal van der Waals functional, with spin. DFT starts from a learned potential's guess (PET-MAD or PET-OMat) where that lies near the starting structure, and from the starting structure too where the guess goes far. A few collinear magnetic orders are tried wherever a moment survives, and the relaxation keeps the starting symmetry unless such an order lowers it. All this is at 0 K, for perfectly ordered crystals, without zero-point energy, spin–orbit coupling or a Hubbard U. VASP gives the energies, forces and stresses, and our own optimiser moves the atoms and the cell, with the stress corrected for the finite cutoff.", "caveats": ["Spin–orbit coupling, which is left out, may narrow or close this gap. In our tests on 266 insulators with bismuth, pooled over methods from PBE and r²SCAN to hybrids and G₀W₀, it took 0.45 eV off the gap in the median, and up to 1.7.", "This functional's exchange is a GGA's, which makes a magnetic insulator's gap far too narrow, or closes it. In our test rev-vdW-DF2 gave NiCl₂ 1.0 eV, where HSE06 gave 4.2."]}, "notes": ["This functional's exchange is a GGA's, which makes a magnetic insulator's gap far too narrow, or closes it. In our test rev-vdW-DF2 gave NiCl₂ 1.0 eV, where HSE06 gave 4.2."], "structure": {"cell": {"a": 7.956, "b": 8.484, "c": 5.965}, "sites": [["Bi", "4g", 0.1737, 0.3271, 0], ["Fe", "4e", 0, 0, 0.2604], ["Fe", "4h", 0.1506, 0.6643, 0.5], ["O", "2d", 0, 0.5, 0.5], ["O", "4g", 0.1539, 0.069, 0], ["O", "4h", 0.1358, 0.0933, 0.5], ["O", "8i", 0.1274, 0.7963, 0.2447]], "relaxed_in": "optB86b-vdW", "starting_structure": "a measured one from the Crystallography Open Database", "before_relaxation": {"space_group": "Pbam", "cell": {"a": 7.905, "b": 8.428, "c": 6.005}, "sites": [["Bi", "4g", 0.1761, 0.3285, 0], ["Fe", "4e", 0, 0, 0.257], ["Fe", "4h", 0.149, 0.666, 0.5], ["O", "2d", 0, 0.5, 0.5], ["O", "4g", 0.143, 0.085, 0], ["O", "4h", 0.137, 0.082, 0.5], ["O", "8i", 0.127, 0.802, 0.243]]}}, "values": {"volume_Å3_per_atom": 13.42, "density_g_per_cm3": 6.48, "band_gap_eV": 0.61, "least_direct_gap_eV": 0.62, "magnetic_order": "antiferromagnetic", "net_spin_moment_μB_per_formula_unit": 0.0, "largest_atomic_spin_moment_μB": 3.46}, "measured": ["Measured at an unlisted temperature: a = 7.905 Å, b = 8.428 Å and c = 6.005 Å (Niizeki and Wachi, Zeitschrift für Kristallographie 127, 173, 1968; COD 9008148). The relaxed volume is 0.6% larger. In the measured cell, the relaxed fractional coordinates put every atom within 0.16 Å of its measured place."], "notes_on_the_results": {"notes": ["Relaxed Bi₂Fe₄O₉: space group Pbam, 30 atoms in the primitive cell, 13.42 Å³ per atom, 6.48 g/cm³", "Neighbours: Bi has 6 O (3 at 2.17 to 2.20, 1 at 2.47 and 2 at 2.99 Å). Fe1 has 6 O (2 at 1.96, 2 at 2.01 and 2 at 2.06 Å) [FeO₆ octahedron, angles 82 to 96°]. Fe2 has 4 O (1 at 1.80, 1 at 1.84 and 2 at 1.90 Å) [FeO₄ tetrahedron]. O1 has 2 Fe at 1.84 Å (180° apart). O2 has 2 Fe at 2.06 Å and 2 Bi at 2.20 and 2.47 Å. O3 has 3 Fe (1 at 1.80 and 2 at 1.96 Å). O4 has 2 Fe at 1.90 and 2.01 Å and 2 Bi at 2.17 and 2.99 Å. The shortest Fe–Fe distance is 2.86 Å and Bi–Fe 3.36 Å.", "DFT ends in this structure both from the starting structure and from a learned potential's guess.", "Elemental Fe couldn't be calculated in optB86b-vdW, so there is no formation energy.", "Magnetism: antiferromagnetic, with no net moment. Spins are parallel out to 2.86 Å, and opposed in all of the Fe1–Fe1 pairs at 3.11 Å and in all of the Fe1–Fe2 pairs at 3.40 Å. The spins form alternating (001) layers, 1.4 to 3.1 Å apart. The pairs that O bridges at over 140° are Fe–O–Fe at 3.68 Å (180°), all parallel. The moments within atomic spheres, whose radii are about 0.4 of each atom's shortest bond and so grow with it, are Fe1 ±3.46, Fe2 ±3.24, O1 ±0.34, O4 ±0.04 μB.", "This is the lowest state found from 45 collinear starts. On one structure close to the final one, rougher runs with fewer k-points give the states these energies in meV per Fe, by the share of pairs that are opposed: this order (none of Fe1–Fe1 at 2.86 Å, all at 3.11 Å, all of Fe1–Fe2 at 3.40 Å, all at 3.42 Å, none of Fe2–Fe2 at 3.68 Å and none of Fe1–Fe1 at 5.82 Å), −341; none of Fe1–Fe1 at 2.86 Å, none at 3.11 Å, all of Fe1–Fe2 at 3.40 Å, all at 3.42 Å, none of Fe2–Fe2 at 3.68 Å and none of Fe1–Fe1 at 5.82 Å, −325; all of Fe1–Fe1 at 2.86 Å, all at 3.11 Å, half of Fe1–Fe2 at 3.40 Å, half at 3.42 Å, all of Fe2–Fe2 at 3.68 Å and none of Fe1–Fe1 at 5.82 Å, −278; parallel (1.3 to 3.3 μB on Fe), 0. With each relaxed and with the full k-points, this state lies 194 meV per Fe below parallel spins. The list leaves out further states, from −273 up. In the list, the state at 0 is a metal.", "Band gap (optB86b-vdW): 0.61 eV, indirect. The least direct gap is 0.62 eV. That is in the zone of the magnetic cell, which is twice as large as the crystal's primitive cell and folds its bands. Spin–orbit coupling, which is left out, may narrow or close this gap. In our tests on 266 insulators with bismuth, pooled over methods from PBE and r²SCAN to hybrids and G₀W₀, it took 0.45 eV off the gap in the median, and up to 1.7."]}, "run_times": {"this_calculation": ["The learned potential PET-OMat, first guess at the structure, which DFT may not use (30 atoms): 10 s on 4 vCPUs (AMD EPYC).", "VASP, optB86b-vdW single point, 55 runs: from 3.1 min (30 atoms, 3×3×3 k-mesh, spin-polarised, light settings) to 9.5 h (60 atoms, 24 k-points, spin-polarised, light settings) on 32 vCPUs, summing to 26 h.", "The learned potential PET-OMat, finite-difference Hessian to precondition DFT's relaxation, 11 runs: from 9 s (30 atoms) to 16 s (60 atoms) on 4 vCPUs, summing to 2.3 min.", "VASP, optB86b-vdW relaxation, 11 runs (spin-polarised): from 22 min (30 atoms, 54 k-points, 3 steps) to 6.1 h (30 atoms, 54 k-points, 21 steps) on 32 vCPUs, summing to 22 h.", "VASP, optB86b-vdW single point with band energies (60 atoms, 24 k-points, bands at 81 k-points, spin-polarised): 6.0 h on 32 vCPUs (AMD EPYC).", "Together these used 1737 vCPU-hours."]}}